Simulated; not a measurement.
{"formula": "Ta3Ru2Pt", "space_group": "Pmma", "property": "Mössbauer parameters", "of": {"nucleus": "99Ru"}, "method": {"name": "r²SCAN", "program": "dft", "known_error": "In our tests its isomer shifts missed 11 measured ones by 0.06 mm/s on average, of a range of 1.9."}, "notes": ["The parameters are for atoms at rest. Velocities are for the γ ray of 89.4 keV. The coupling is eQVzz, for the excited level's tabulated quadrupole moment Q of +231 mb (Stone, IAEA, INDC(NDS)-0833, 2021).", "The isomer shift is against Ru metal, from the density at the nucleus by a straight line that is fitted to the measured shifts of 11 sites. Four of those are complex ions, which we calculated in salts of our own choice. We haven't compared this nucleus's calculated couplings with measured ones.", "Spin–orbit coupling is left out, which can move the gradients at and beside Ta and Pt. In our tests it moved some heavy elements' by next to nothing, and Bi's in Bi₂Se₃ by over half."], "structure": {"cell": {"a": 13.592, "b": 2.994, "c": 4.718}, "sites": [["Ta", "2e", 0.25, 0, 0.1356], ["Ta", "4i", 0.0835, 0, 0.7415], ["Ru", "4j", 0.0785, 0.5, 0.2409], ["Pt", "2f", 0.25, 0.5, 0.6123]], "relaxed_in": "r²SCAN", "starting_structure": "a calculated one, made by putting other elements into a structure from the Materials Project or the Crystallography Open Database and relaxing it with the learned potential PET-OMat"}, "values": {"sites": {"Ru": {"isomer_shift_mm_per_s": 0.0, "quadrupole_coupling_mm_per_s": 0.23, "Vzz_1e21_V_per_m2": 2.91, "asymmetry": 0.62, "Vzz_axis": "towards a neighbouring Pt"}}}, "ground_state": {"method": "r²SCAN", "program": "dft", "energy_above_hull_meV_per_atom": 96, "magnetic_order": "none"}, "notes_on_the_results": {"notes": ["By Löwdin's projections, Ru's d orbitals hold 7.32 electrons, and dxy + dx²−y² − (dxz + dyz)/2 − dz² is +0.04, with z along the axis of Vzz. These counts move charge from anions to cations, so they compare only between sites with like neighbours, and to about 0.03 electron. A positive imbalance makes Vzz more positive, but uneven p orbitals, which aren't counted, often outweigh it."]}, "run_times": {"this_property": ["r²SCAN single point with electric field gradients (12 atoms, 960 k-points): 20 s on 16 vCPUs (Intel Xeon).", "r²SCAN single point with electric field gradients (12 atoms, 468 k-points): 54 s on 4 vCPUs (Intel Xeon).", "r²SCAN single point (12 atoms, 468 k-points): 79 s on 4 vCPUs (Intel Xeon).", "Together these used 14 vCPU-minutes."]}}